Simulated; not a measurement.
{"formula": "LiCu3MnS4", "space_group": "P-43m", "property": "optical response and colour of a metal", "method": {"name": "r²SCAN", "program": "dft", "known_error": "In our tests on 21 metals, its reflectance near 633 nm missed the measured one by 4 percentage points in the median, but by 19 to 28 in copper, TiN and AuAl₂, and in an earlier test by 38 in VN."}, "notes": ["The spectrum is that of independent particles, without local fields or spin–orbit coupling. The free electrons' damping isn't calculated, but taken as 0.1 eV. The transitions between bands are smeared by 0.1 eV, and their lifetimes, which would smooth peaks and dips, are left out.", "A reflectance is a flat surface's at normal incidence, and the colour is that of its mirror reflection in daylight. They and ε are means over polarisations. The film is free-standing and has that mean ε, and the sunlight is AM1.5G. The sphere is far smaller than the wavelength, and a value for a range is a mean over photon energy.", "r²SCAN puts the filled d bands of Cu too high, so any transitions from them begin too low, in a true metal by some tenths of an eV. These are the figures of the magnetic order that is given, and can change much with that order. The plasma energy and colour can be far off if the moments are false.", "The lowest plasmon is taken as the first energy at which ε₁ rises through zero with an ε₂ under 2, or under 5 if that zero is sharp. The strongest peak of energy loss can lie far higher.", "The remaining notes are on the crystal's structure and ground state.", "r²SCAN can give a metal moments that are too large, or that the real one lacks, and can choose the wrong order."], "caution": "The crystal's structure or ground state is in some doubt; see the notes after the results.", "structure": {"cell": {"a": 5.429}, "sites": [["Li", "1a", 0, 0, 0], ["Cu", "3c", 0, 0.5, 0.5], ["Mn", "1b", 0.5, 0.5, 0.5], ["S", "4e", 0.2591, 0.2591, 0.2591]], "relaxed_in": "r²SCAN", "starting_structure": "a calculated one from the Open Quantum Materials Database"}, "values": {"unscreened_plasma_energy_of_free_electrons_eV": 1.79, "lowest_plasmon_eV": 1.33, "interband_onset_eV": null, "width_of_clear_window_above_plasmon_eV": 0.0, "reflectance_percent": {"450 nm": 26, "550 nm": 19, "633 nm": 14, "650 nm": 14}, "permittivity_at_633_nm": {"ε1": 4.1, "ε2": 1.9}, "interband_ε2": {"0.5 eV": 18, "0.75 eV": 8.5, "1 eV": 5.2, "1.25 eV": 1.9, "1.5 eV": 0.94, "2 eV": 1.8, "3 eV": 3.6, "5 eV": 2.5}, "colour_CIELAB": {"L*": 50, "a*": -5, "b*": -12, "C*": 13}, "sunlight_absorbed_by_an_opaque_piece_percent": 72, "daylight_through_a_10_nm_film_percent": 76, "absorption_of_a_small_sphere_in_water_um2_per_um3": {"400 to 700 nm": 11, "700 to 1350 nm": 16}, "mean_interband_ε2_from_800_to_2500_nm": 5.6}, "ground_state": {"method": "r²SCAN", "program": "dft", "energy_above_hull_meV_per_atom": 33, "magnetic_order": "ferromagnetic"}, "notes_on_the_results": {"notes": ["With the transitions between bands, the lowest plasmon lies at 1.33 eV, where the mean ε₁ rises through zero and ε₂, with the free electrons' part, is 1.7.", "Up to 8 eV, the mean ε₂ of the transitions between bands has local peaks of 2.1 at 1.8 eV, 5.6 at 2.8 eV, 4.1 at 3.7 eV and 6.3 at 6.1 eV. It is already over 1 at 0.3 eV, the lowest energy that is looked at, so no onset is given. It is over 1 at the plasmon, so no clear window, in which it would stay under 1, opens there.", "Between 0.5 and 5 eV, a small sphere of it in water absorbs with its most prominent peak at 1.16 eV, where its cross-section for each volume is 39 μm² per μm³ and ε is −2.5 + 2.8i. The sphere's plasmon needs ε₁ near −3.5 and a small ε₂.", "The remaining notes are on the crystal's structure and ground state.", "The Mn ions lie on a symmetry axis and, by a rough count from the net moment, may have their d level partly filled. Uniform strains that split it led to no clearly lower state, but no run started from a Jahn–Teller distortion that alternates from ion to ion. So r²SCAN could have missed a gap that needs such a distortion, or an order of the orbitals or charges."]}, "run_times": {"this_property": ["r²SCAN single point with independent-particle optics (9 atoms, 686 k-points, 105 bands, k·p interpolation between the k-points, spin-polarised): 2.6 min on 4 vCPUs (Intel Xeon)."]}}